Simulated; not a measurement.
{"formula": "MgNiGa2", "space_group": "Cmcm", "property": "orbital make-up of the electronic states", "method": {"name": "r²SCAN, with Löwdin's projections of the states", "program": "our DFT code", "known_error": "In our tests on 61 crystals, our DFT code and VASP agreed within 0.05 eV on a centre and 1 point on a share nine times in ten, but another choice of orbitals often changes a share by 10 to 60% of itself, and typically moves a centre by 0.1 eV, or by 0.3 for an early metal's d and 0.7 for a metal's p."}, "notes": ["Our DFT code projects the states on free atoms' orbitals, made orthogonal by Löwdin's method, and our own script averages over energy, so counts and shares are approximate.", "A shell's centre is the mean energy of the middle 80% of its filled states, over all its element's atoms, and its marks are the means around their 10% and 90% points. Its count includes its share of the bonds, so a formally empty shell has one too.", "Energies are from the Fermi level, and states are counted down to −12 eV, or −17 for Ga 4s and Ga 4p. A shell may have gaps between its marks, so its centre is a mean and needn't be a level. Weight in a distant band can pull a mark far out, and the centre too.", "Densities of states are of both spins, and are converged to about 5%, except beside narrow peaks and in dips. Those at the Fermi level are averaged over about 0.1 eV, so beside a steep edge they take in its tail.", "The rest of the states lies in shells that aren't named, such as most elements' outer s, or in no orbital, as between the atoms. Most metals' empty p shells aren't projected on, so their neighbours' counts and shares take in part of that weight."], "structure": {"cell": {"a": 3.886, "b": 9.1, "c": 6.897}, "sites": [["Mg", "4c", 0, 0.0661, 0.25], ["Ni", "4c", 0, 0.7818, 0.25], ["Ga", "8f", 0, 0.3545, 0.0544]], "relaxed_in": "r²SCAN", "starting_structure": "a calculated one from the Alexandria database"}, "values": {"filled_shells": {"Ni 3d": {"electrons_per_atom": 9.0, "centre_eV": -2.06, "lower_mark_eV": -3.3, "upper_mark_eV": -1.1}, "Ga 4s": {"electrons_per_atom": 1.2, "centre_eV": -6.63, "lower_mark_eV": -9.9, "upper_mark_eV": -2.1}, "Ga 4p": {"electrons_per_atom": 2.6, "centre_eV": -3.59, "lower_mark_eV": -8.0, "upper_mark_eV": -0.6}}, "states_at_the_fermi_level_per_eV_per_atom": 0.33, "mean_states_per_eV_per_atom_in_ranges_from_the_fermi_level": {"−1.5 to 0 eV": 0.52, "−0.3 to 0 eV": 0.38, "0 to 0.3 eV": 0.28, "0 to 1.5 eV": 0.25}, "shares_at_the_fermi_level_percent": {"Ga 4p": 51, "Ni 3d": 30, "Ga 4s": 7, "the rest": 11}, "states_at_the_fermi_level_per_eV_per_atom_of_its_element": {"Ni 3d": 0.4, "Ga 4s": 0.049, "Ga 4p": 0.34}}, "ground_state": {"method": "r²SCAN", "program": "our DFT code", "energy_above_hull_meV_per_atom": 0, "magnetic_order": "none"}, "notes_on_the_results": {"notes": ["Within 1.5 eV of the Fermi level the density of states, per eV and atom and averaged over about 0.1 eV, is highest (0.75) at the lower end of that range. Within 1.5 eV of the Fermi level it is lowest (0.18) at +1.45 eV."]}, "run_times": {"this_property": ["Our DFT code, r²SCAN single point with density of states (8 atoms, 500 k-points, 3,240-point k-mesh for the density of states): 28 s on 16 vCPUs (AMD EPYC)."]}}